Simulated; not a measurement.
{"material": "amorphous In₂O₃ on monolayer MoS₂", "family": "amorphous insulators on monolayer channels", "design": {"channel": "MoS2", "host": "In", "guest": null, "share": 0.1, "nitrogen": 0}, "what": "one periodic stack of amorphous In₂O₃ and monolayer MoS₂, with two interfaces", "formula": "In52Mo12H8O82S24", "method": "A stack is periodic, with one perfect trigonal prismatic sheet of 12 formula units between the two faces of a film of the insulator. The film was melted and quenched alone by the learned potential PET-MAD, with every mass set to 25 u, and four hydrogens on each face, which extra anions balance (two H₂O in an oxide). Restraints kept it within 21 Å, the anions apart, and each hydrogen on an anion near its face. That potential, with D3's dispersion, laid the sheet on the film and set the stack's height. Then r²SCAN+rVV10 relaxed its atoms for up to about eight steps at Γ, and r²SCAN at one other k-point lined up the sheet and the film's middle by the potentials at their atoms. The insulator's edges are medians over 6 cells of the glass alone, which PET-MAD quenched and r²SCAN relaxed. They are from PBE0 with 1/ε∞ of exact exchange, in one snapshot of PET-MAD's zero-point and 300 K vibrations. The sheet is cut from the 2H crystal, as r²SCAN+rVV10 relaxes that. Its edges are the free sheet's in HSE06, each moved as spin–orbit coupling moves r²SCAN's. The code is our DFT code, but for the crystal, the spin–orbit shifts and the glass's ε∞, which are VASP's.", "check_against_measurements": {"summary": "This method failed its check, against 20 barriers for holes by photoemission on MoS₂ and WS₂ of one or more layers. A change of insulator was 1.31 eV off (root mean square), where 0.5 was allowed and predicting no change gives 1.28. The values were 1.0 eV off, and the worst, one each of TiO₂ and ZnO, 2.5 eV. Three changes of channel on silica were 0.95 eV off, against 0.57. Six conduction edges by internal photoemission were from 0.4 eV too low to 1.4 eV too high. These figures are from before hydrogen was tethered to the anions in the melt. The channel's gap, which the barrier for electrons subtracts, is unchecked, as are the density, the permittivity and the bonds.", "properties": {}}, "caveats": ["The barriers rest on the dipoles of the film's faces, which the potential and the assumed amount of hydrogen set, and the standard errors leave that out. The potential feels no long-range field, and nothing keeps a film unpolarised. So a stack's barriers are for the film's middle, between faces whose own can differ by 2 eV. An insulator that is grown on a sheet may meet it quite differently, and its screening of the sheet's gap isn't included.", "A stack has a gap if r²SCAN gives it over 0.3 eV at its one k-point. The others are averaged in, and the mean is unsound if they are the majority.", "By our own rule, a cell is partly crystallised if its cations' strongest Bragg peak is over half a perfect crystal's. Glassy ones have 0.15 to 0.4 of it, and some lie between.", "The hybrid's gaps of these glasses can miss those of real films by about 2 eV either way. Silica's is 9.9 eV against a measured 8.9 (Afanas'ev and Stesmans, 2000).", "The quick quench leaves defects in some films, such as molecules of water, or silicon with under four anions."], "this_stack": {"electron_barrier_ev": -1.136, "hole_barrier_ev": 1.401, "r2scan_gap_at_one_k_point_ev": 1.304}, "mean_of_all_stacks": {"electron_barrier_ev": -0.743, "hole_barrier_ev": 1.008, "percent_with_a_gap": 100.0}, "partly_crystallised": false, "strongest_bragg_peak_of_the_cations": 0.263, "closest_pair_across_without_hydrogen": {"atoms": "S–O", "angstrom": 2.81}, "hydrogens_on_no_anion": 0, "oxygens_with_two_or_more_hydrogens": 0, "quench_ps": 16.2, "structure_from_learned_potential": {"lattice_angstrom": [[11.0, 0.0, 0.0], [-5.5, 9.526, 0.0], [0.0, 0.0, 25.929]], "sites_fractional": [["Mo", 0.1526, 0.6423, 0.0624], ["S", 0.818, 0.308, 0.0009], ["S", 0.8169, 0.3073, 0.1208], ["Mo", 0.3195, 0.9768, 0.0633], ["S", 0.9861, 0.6438, 0.0022], ["S", 0.9838, 0.6399, 0.1209], ["Mo", 0.1521, 0.1436, 0.0627], ["S", 0.8194, 0.8106, 0.0034], ["S", 0.8178, 0.8097, 0.1225], ["Mo", 0.3178, 0.4764, 0.0628], ["S", 0.985, 0.1414, 0.0021], ["S", 0.9848, 0.1443, 0.1225], ["Mo", 0.485, 0.8094, 0.0631], ["S", 0.1535, 0.4771, 0.0021], ["S", 0.1504, 0.4753, 0.1223], ["Mo", 0.4855, 0.3095, 0.0622], ["S", 0.1532, 0.9768, 0.0043], ["S", 0.1536, 0.979, 0.1229], ["Mo", 0.6509, 0.6424, 0.0626], ["S", 0.3185, 0.3099, 0.0027], ["S", 0.3195, 0.3106, 0.1226], ["Mo", 0.8183, 0.9767, 0.0628], ["S", 0.4838, 0.6426, 0.0032], ["S", 0.4843, 0.6422, 0.123], ["Mo", 0.6517, 0.1411, 0.0613], ["S", 0.3187, 0.8106, 0.0032], ["S", 0.3177, 0.8092, 0.1231], ["Mo", 0.8171, 0.4741, 0.0613], ["S", 0.4842, 0.1417, 0.0022], ["S", 0.4879, 0.1444, 0.1223], ["Mo", 0.9861, 0.8107, 0.0629], ["S", 0.6507, 0.4764, 0.0019], ["S", 0.6529, 0.476, 0.1221], ["Mo", 0.9851, 0.3091, 0.0615], ["S", 0.6514, 0.9735, 0.0024], ["S", 0.6523, 0.9775, 0.1225], ["O", 0.5217, 0.6982, 0.3492], ["In", 0.9263, 0.989, 0.4052], ["O", 0.1501, 0.2788, 0.6462], ["O", 0.6883, 0.3793, 0.6875], ["O", 0.1171, 0.9474, 0.7758], ["In", 0.0056, 0.5364, 0.8362], ["O", 0.2793, 0.1294, 0.5843], ["O", 0.0715, 0.4061, 0.8692], ["In", 0.6111, 0.8325, 0.8568], ["O", 0.12, 0.634, 0.6341], ["In", 0.2548, 0.4516, 0.8258], ["O", 0.2414, 0.018, 0.3193], ["O", 0.7054, 0.0597, 0.8797], ["In", 0.4957, 0.2192, 0.6525], ["O", 0.7562, 0.1001, 0.6563], ["In", 0.7674, 0.3808, 0.3689], ["In", 0.8094, 0.2821, 0.2594], ["In", 0.0183, 0.7816, 0.7251], ["O", 0.5829, 0.175, 0.7647], ["O", 0.4211, 0.7916, 0.8932], ["O", 0.1573, 0.6051, 0.5292], ["O", 0.2375, 0.8097, 0.727], ["O", 0.3989, 0.4417, 0.4378], ["O", 0.9453, 0.5473, 0.4087], ["In", 0.1792, 0.2703, 0.4543], ["O", 0.8243, 0.5209, 0.6036], ["O", 0.0429, 0.1269, 0.8529], ["O", 0.6408, 0.6694, 0.9037], ["O", 0.2981, 0.4318, 0.3145], ["O", 0.2901, 0.5548, 0.6679], ["In", 0.4097, 0.7773, 0.395], ["In", 0.2797, 0.8523, 0.6405], ["In", 0.9613, 0.1752, 0.5515], ["In", 0.3139, 0.8067, 0.8254], ["O", 0.6941, 0.7422, 0.6071], ["In", 0.0193, 0.6812, 0.5716], ["O", 0.8959, 0.4505, 0.2143], ["O", 0.7892, 0.0838, 0.2597], ["In", 0.6105, 0.0265, 0.5861], ["O", 0.2397, 0.6483, 0.2279], ["In", 0.023, 0.8967, 0.2897], ["O", 0.7079, 0.7208, 0.4799], ["O", 0.9758, 0.8192, 0.5275], ["In", 0.4945, 0.5027, 0.3638], ["O", 0.357, 0.0208, 0.8306], ["O", 0.8838, 0.5567, 0.5062], ["O", 0.8143, 0.7314, 0.7032], ["In", 0.6373, 0.0266, 0.7322], ["In", 0.6396, 0.6765, 0.7611], ["In", 0.3389, 0.812, 0.5109], ["In", 0.7194, 0.3761, 0.5371], ["O", 0.4262, 0.2827, 0.358], ["O", 0.5106, 0.0241, 0.5125], ["In", 0.1823, 0.49, 0.5927], ["In", 0.9039, 0.2064, 0.8514], ["O", 0.548, 0.3946, 0.513], ["In", 0.2815, 0.1468, 0.8713], ["O", 0.9622, 0.3494, 0.5823], ["In", 0.1103, 0.7452, 0.3802], ["O", 0.8494, 0.1247, 0.7714], ["O", 0.6172, 0.8358, 0.7031], ["O", 0.0837, 0.111, 0.2589], ["In", 0.6936, 0.5619, 0.6503], ["O", 0.0928, 0.1947, 0.3773], ["In", 0.3673, 0.6549, 0.2839], ["In", 0.6721, 0.0779, 0.4605], ["O", 0.2062, 0.602, 0.7944], ["O", 0.1964, 0.3412, 0.7564], ["In", 0.3368, 0.0354, 0.7498], ["In", 0.0532, 0.6327, 0.2433], ["In", 0.5854, 0.1415, 0.8468], ["O", 0.5719, 0.7841, 0.2533], ["In", 0.3651, 0.3355, 0.561], ["In", 0.1367, 0.0765, 0.6459], ["O", 0.9548, 0.5876, 0.762], ["O", 0.2262, 0.8681, 0.5593], ["O", 0.7703, 0.836, 0.8112], ["In", 0.0075, 0.2345, 0.7134], ["O", 0.9238, 0.3585, 0.3283], ["O", 0.6693, 0.4951, 0.3991], ["In", 0.7455, 0.3981, 0.7641], ["O", 0.9987, 0.071, 0.4827], ["O", 0.6434, 0.2648, 0.3026], ["In", 0.4929, 0.6919, 0.6401], ["In", 0.8319, 0.3407, 0.6426], ["O", 0.8094, 0.2822, 0.4877], ["O", 0.5303, 0.5615, 0.6972], ["In", 0.1665, 0.9998, 0.5196], ["In", 0.1173, 0.4152, 0.3561], ["O", 0.0108, 0.7078, 0.3106], ["O", 0.7515, 0.014, 0.5336], ["In", 0.0034, 0.4708, 0.4761], ["O", 0.1293, 0.4231, 0.4345], ["O", 0.1251, 0.7306, 0.8706], ["In", 0.9631, 0.9997, 0.7905], ["O", 0.9611, 0.3901, 0.7058], ["O", 0.1753, 0.3215, 0.5346], ["In", 0.8071, 0.912, 0.6626], ["O", 0.2735, 0.8343, 0.432], ["O", 0.5111, 0.2648, 0.8817], ["O", 0.6591, 0.5096, 0.7953], ["In", 0.8381, 0.6555, 0.4469], ["O", 0.9841, 0.0337, 0.7072], ["O", 0.4762, 0.6105, 0.8192], ["In", 0.5463, 0.4728, 0.8624], ["O", 0.3294, 0.3541, 0.8739], ["In", 0.4869, 0.2915, 0.4409], ["O", 0.9908, 0.8371, 0.4113], ["O", 0.7391, 0.9986, 0.4011], ["O", 0.5954, 0.1945, 0.409], ["In", 0.233, 0.2073, 0.3207], ["O", 0.0286, 0.81, 0.2174], ["O", 0.4542, 0.0234, 0.6775], ["O", 0.3219, 0.1811, 0.7008], ["O", 0.64, 0.2275, 0.5954], ["O", 0.8089, 0.3451, 0.8338], ["O", 0.4878, 0.3915, 0.626], ["O", 0.1231, 0.9622, 0.901], ["O", 0.4914, 0.9293, 0.3348], ["O", 0.4408, 0.8268, 0.5997], ["O", 0.2316, 0.6414, 0.3482], ["O", 0.8662, 0.911, 0.3278], ["O", 0.9485, 0.0114, 0.5983], ["O", 0.4046, 0.5535, 0.5676], ["In", 0.3332, 0.3861, 0.6942], ["In", 0.1459, 0.5854, 0.7158], ["O", 0.0942, 0.8693, 0.6509], ["O", 0.522, 0.9103, 0.7989], ["In", 0.6814, 0.9204, 0.32], ["O", 0.2866, 0.1582, 0.469], ["O", 0.4649, 0.7564, 0.4687], ["In", 0.4622, 0.1029, 0.3382], ["In", 0.4975, 0.5986, 0.4941], ["In", 0.8136, 0.8584, 0.5401], ["H", 0.8818, 0.0928, 0.2571], ["H", 0.5759, 0.8336, 0.2221], ["H", 0.1275, 0.126, 0.2255], ["H", 0.9552, 0.7915, 0.193], ["H", 0.104, 0.8061, 0.8789], ["H", 0.0478, 0.9835, 0.897], ["H", 0.3722, 0.7121, 0.9158], ["H", 0.7383, 0.705, 0.9117]]}, "structure_after_r2scan": {"lattice_angstrom": [[11.0, 0.0, 0.0], [-5.5, 9.526, 0.0], [0.0, 0.0, 25.929]], "sites_fractional": [["Mo", 0.1599, 0.5722, 0.0598], ["S", 0.8282, 0.2415, 0.998], ["S", 0.8259, 0.24, 0.1189], ["Mo", 0.3283, 0.9072, 0.0587], ["S", 0.9949, 0.573, 0.9985], ["S", 0.9941, 0.575, 0.119], ["Mo", 0.1601, 0.0715, 0.0585], ["S", 0.8286, 0.74, 0.9987], ["S", 0.8261, 0.7401, 0.1178], ["Mo", 0.3255, 0.4058, 0.0594], ["S", 0.994, 0.074, 0.9983], ["S", 0.9932, 0.0724, 0.1187], ["Mo", 0.4937, 0.739, 0.0586], ["S", 0.1604, 0.4068, 0.9989], ["S", 0.1591, 0.4056, 0.12], ["Mo", 0.4947, 0.2405, 0.0583], ["S", 0.1623, 0.9058, 0.9984], ["S", 0.1629, 0.9076, 0.1188], ["Mo", 0.659, 0.5723, 0.0584], ["S", 0.3263, 0.2392, 0.9988], ["S", 0.327, 0.2385, 0.1188], ["Mo", 0.8266, 0.9071, 0.0581], ["S", 0.4903, 0.5702, 0.9986], ["S", 0.4931, 0.5728, 0.1193], ["Mo", 0.6611, 0.0739, 0.0579], ["S", 0.3247, 0.7372, 0.9999], ["S", 0.3282, 0.7408, 0.1192], ["Mo", 0.8273, 0.4074, 0.0589], ["S", 0.4939, 0.0736, 0.9976], ["S", 0.4957, 0.0746, 0.1186], ["Mo", 0.9962, 0.741, 0.0585], ["S", 0.6611, 0.4075, 0.9981], ["S", 0.6603, 0.407, 0.1188], ["Mo", 0.9935, 0.2402, 0.059], ["S", 0.6594, 0.9059, 0.9978], ["S", 0.6604, 0.9073, 0.1184], ["O", 0.5132, 0.7058, 0.3515], ["In", 0.9196, 0.0001, 0.406], ["O", 0.1568, 0.3057, 0.6468], ["O", 0.6889, 0.4008, 0.6878], ["O", 0.121, 0.976, 0.7771], ["In", 0.0077, 0.5629, 0.8383], ["O", 0.2874, 0.1513, 0.5873], ["O", 0.072, 0.4328, 0.8722], ["In", 0.6132, 0.8592, 0.8567], ["O", 0.1206, 0.6566, 0.6363], ["In", 0.2531, 0.473, 0.8284], ["O", 0.2294, 0.0174, 0.324], ["O", 0.7045, 0.0836, 0.8806], ["In", 0.4948, 0.2419, 0.652], ["O", 0.7597, 0.1255, 0.6569], ["In", 0.7613, 0.3903, 0.3688], ["In", 0.7943, 0.2802, 0.2599], ["In", 0.0211, 0.8074, 0.7278], ["O", 0.5838, 0.1996, 0.7653], ["O", 0.4223, 0.8221, 0.8904], ["O", 0.1543, 0.62, 0.5306], ["O", 0.2428, 0.8357, 0.7313], ["O", 0.3934, 0.4548, 0.4388], ["O", 0.9389, 0.5572, 0.4082], ["In", 0.1738, 0.2822, 0.4553], ["O", 0.8267, 0.5413, 0.6039], ["O", 0.0367, 0.1543, 0.8543], ["O", 0.6496, 0.7012, 0.9035], ["O", 0.2899, 0.4379, 0.3152], ["O", 0.2924, 0.5795, 0.6702], ["In", 0.4004, 0.7828, 0.3972], ["In", 0.2819, 0.8735, 0.6428], ["In", 0.957, 0.1949, 0.5514], ["In", 0.3154, 0.8323, 0.8223], ["O", 0.6968, 0.7624, 0.6067], ["In", 0.0209, 0.6985, 0.5718], ["O", 0.8678, 0.4476, 0.2149], ["O", 0.7749, 0.0832, 0.2619], ["In", 0.6084, 0.0463, 0.5875], ["O", 0.2142, 0.6354, 0.2307], ["In", 0.0112, 0.8984, 0.2906], ["O", 0.7108, 0.7386, 0.4801], ["O", 0.9818, 0.8422, 0.5309], ["In", 0.4827, 0.5083, 0.3638], ["O", 0.3624, 0.0483, 0.8322], ["O", 0.8824, 0.5768, 0.5059], ["O", 0.8175, 0.7545, 0.7035], ["In", 0.6392, 0.0502, 0.7322], ["In", 0.64, 0.701, 0.7613], ["In", 0.3392, 0.8244, 0.5135], ["In", 0.718, 0.3982, 0.538], ["O", 0.4164, 0.2883, 0.3595], ["O", 0.5065, 0.0382, 0.5134], ["In", 0.1818, 0.5083, 0.5953], ["In", 0.9024, 0.2339, 0.8526], ["O", 0.5457, 0.4159, 0.5133], ["In", 0.2994, 0.1764, 0.8772], ["O", 0.9633, 0.3698, 0.5838], ["In", 0.1071, 0.7597, 0.38], ["O", 0.8483, 0.15, 0.7718], ["O", 0.6195, 0.8589, 0.7021], ["O", 0.0788, 0.1124, 0.2596], ["In", 0.6976, 0.5847, 0.6509], ["O", 0.0871, 0.2048, 0.3782], ["In", 0.3532, 0.6581, 0.2849], ["In", 0.6699, 0.0928, 0.4622], ["O", 0.205, 0.6224, 0.796], ["O", 0.1928, 0.3637, 0.7581], ["In", 0.3408, 0.0652, 0.7515], ["In", 0.03, 0.6274, 0.2436], ["In", 0.5889, 0.168, 0.8475], ["O", 0.5573, 0.7869, 0.2556], ["In", 0.3627, 0.3563, 0.5632], ["In", 0.1389, 0.1012, 0.6475], ["O", 0.9567, 0.6125, 0.7632], ["O", 0.2295, 0.8851, 0.5619], ["O", 0.7724, 0.8601, 0.8109], ["In", 0.0053, 0.2568, 0.714], ["O", 0.9156, 0.3668, 0.327], ["O", 0.6613, 0.5046, 0.3984], ["In", 0.7474, 0.4228, 0.7644], ["O", 0.9891, 0.0866, 0.4828], ["O", 0.6327, 0.2675, 0.3046], ["In", 0.4948, 0.7114, 0.6401], ["In", 0.8307, 0.3605, 0.6433], ["O", 0.8073, 0.2977, 0.4904], ["O", 0.5326, 0.583, 0.6976], ["In", 0.1745, 0.018, 0.5232], ["In", 0.1075, 0.4221, 0.3565], ["O", 0.9989, 0.7101, 0.3118], ["O", 0.7477, 0.0298, 0.5356], ["In", 0.0002, 0.4872, 0.4768], ["O", 0.1188, 0.4307, 0.4349], ["O", 0.1272, 0.7618, 0.869], ["In", 0.9658, 0.027, 0.7921], ["O", 0.9622, 0.4145, 0.7062], ["O", 0.173, 0.3359, 0.5351], ["In", 0.8097, 0.9327, 0.6627], ["O", 0.2644, 0.8392, 0.4348], ["O", 0.5232, 0.2963, 0.8845], ["O", 0.6572, 0.5314, 0.7949], ["In", 0.8317, 0.6656, 0.4445], ["O", 0.9852, 0.0577, 0.7079], ["O", 0.4764, 0.6338, 0.8194], ["In", 0.5498, 0.5026, 0.8631], ["O", 0.3339, 0.379, 0.8749], ["In", 0.4833, 0.3057, 0.4422], ["O", 0.9857, 0.8494, 0.4113], ["O", 0.7338, 0.0117, 0.4023], ["O", 0.5913, 0.2073, 0.4113], ["In", 0.2239, 0.2105, 0.3219], ["O", 0.0097, 0.8059, 0.2184], ["O", 0.4569, 0.0472, 0.6775], ["O", 0.3254, 0.209, 0.702], ["O", 0.6395, 0.2478, 0.5954], ["O", 0.8107, 0.3709, 0.8343], ["O", 0.4952, 0.4175, 0.6249], ["O", 0.1245, 0.0061, 0.9036], ["O", 0.4832, 0.9373, 0.3379], ["O", 0.4408, 0.8456, 0.6008], ["O", 0.2236, 0.649, 0.3498], ["O", 0.8579, 0.9195, 0.3288], ["O", 0.952, 0.0351, 0.599], ["O", 0.4024, 0.5739, 0.5683], ["In", 0.3341, 0.4114, 0.6976], ["In", 0.1466, 0.6084, 0.7178], ["O", 0.1021, 0.8969, 0.6544], ["O", 0.5249, 0.932, 0.7971], ["In", 0.6695, 0.9233, 0.3228], ["O", 0.2834, 0.1724, 0.4707], ["O", 0.4635, 0.769, 0.4704], ["In", 0.4532, 0.1095, 0.3416], ["In", 0.5006, 0.6132, 0.4948], ["In", 0.8184, 0.88, 0.5397], ["H", 0.867, 0.0913, 0.259], ["H", 0.5665, 0.8339, 0.2232], ["H", 0.1207, 0.1267, 0.2257], ["H", 0.9373, 0.7871, 0.1932], ["H", 0.1056, 0.8362, 0.877], ["H", 0.0597, 0.0407, 0.8954], ["H", 0.3698, 0.7462, 0.9141], ["H", 0.7502, 0.7404, 0.9055]]}, "definitions": "The barrier for holes is the channel's valence edge less the insulator's, and that for electrons is the insulator's conduction edge less the channel's. By our own rule, the glass's valence edge passes over one filled level for every 20 anions, which in oxides usually puts it 0.2 to 0.7 eV under the highest, and with nitrogen can put it further. Its conduction edge passes over up to as many empty levels that are spread over fewer than ten atoms.", "run_times": ["r²SCAN and HSE06 on the channel in our DFT code, 2 runs (3 to 12 atoms): 8 to 30 s each on 16 vCPUs (AMD EPYC, Intel Xeon).", "melt, quench and vibrations of the glass with PET-MAD, 6 runs (115 atoms): 1,498 to 3,510 s each on 4 vCPUs (AMD EPYC, Intel Xeon).", "r²SCAN relaxation of the glass in our DFT code, 6 runs (115 atoms): 99 to 531 s each on 16 vCPUs (AMD EPYC, Intel Xeon).", "levels of the glass in our DFT code, once with HSE06 and twice with dielectric-dependent PBE0, 6 runs (115 atoms): 359 to 813 s each on 16 vCPUs (AMD EPYC, Intel Xeon).", "melt and quench of the film with PET-MAD, 16 runs (142 atoms): 1,908 to 4,315 s each on 4 vCPUs (AMD EPYC).", "relaxation of the sheet on the film with PET-MAD and D3, 16 runs (178 atoms): 395 to 1,092 s each on 4 vCPUs (AMD EPYC).", "r²SCAN+rVV10 relaxation of the stack in our DFT code, 16 runs (178 atoms): 59 to 210 s each on 16 vCPUs (AMD EPYC, Intel Xeon)."]}